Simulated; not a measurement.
{"formula": "RbCuCoSe3", "space_group": "P2_1/m", "property": "optical response and colour of a metal", "method": {"name": "r²SCAN", "program": "dft", "known_error": "In our tests on 21 metals, its reflectance near 633 nm missed the measured one by 4 percentage points in the median, but by 19 to 28 in copper, TiN and AuAl₂, and in an earlier test by 38 in VN."}, "notes": ["The spectrum is that of independent particles, without local fields or spin–orbit coupling. The free electrons' damping isn't calculated, but taken as 0.1 eV. The transitions between bands are smeared by 0.1 eV, and their lifetimes, which would smooth peaks and dips, are left out.", "A reflectance is a flat surface's at normal incidence, and the colour is that of its mirror reflection in daylight. They and ε are means over polarisations. The film is free-standing and has that mean ε, and the sunlight is AM1.5G. The sphere is far smaller than the wavelength, and a value for a range is a mean over photon energy.", "The lowest plasmon is taken as the first energy at which ε₁ rises through zero with an ε₂ under 2, or under 5 if that zero is sharp. The strongest peak of energy loss can lie far higher. Over 8 eV ε₁ often grazes zero, so the plasmon can be many eV wide, and another zero could have counted. Its energy hasn't been tested against measurement."], "values": {"unscreened_plasma_energy_of_free_electrons_eV": 1.78, "least_unscreened_plasma_energy_over_polarisations_eV": 0.35, "polarisation_of_plasmon_and_onset": "in the direction in which the crystal conducts best", "lowest_plasmon_eV": 14.03, "interband_onset_eV": null, "reflectance_percent": {"450 nm": 36, "550 nm": 39, "633 nm": 36, "650 nm": 36}, "permittivity_at_633_nm": {"ε1": 7.1, "ε2": 11}, "interband_ε2": {"0.5 eV": 14, "0.75 eV": 9.0, "1 eV": 3.9, "1.25 eV": 5.1, "1.5 eV": 5.3, "2 eV": 11, "3 eV": 4.2, "5 eV": 4.8}, "colour_CIELAB": {"L*": 68, "a*": -3, "b*": 3, "C*": 4}, "sunlight_absorbed_by_an_opaque_piece_percent": 66, "daylight_through_a_10_nm_film_percent": 40, "width_of_hyperbolic_range_eV": 0.14, "absorption_of_a_small_sphere_in_water_um2_per_um3": {"400 to 700 nm": 19, "700 to 1350 nm": 4.7}, "mean_interband_ε2_from_800_to_2500_nm": 6.9}, "structure": {"cell": {"a": 8.521, "b": 3.667, "c": 9.736, "beta": 116.13}, "sites": [["Rb", "2e", 0.0274, 0.25, 0.2639], ["Cu", "2e", 0.528, 0.25, 0.5993], ["Co", "2e", 0.4747, 0.25, 0.1465], ["Se", "2e", 0.3543, 0.25, 0.8756], ["Se", "2e", 0.6668, 0.25, 0.426], ["Se", "2e", 0.72, 0.25, 0.8635]], "relaxed_in": "r²SCAN", "starting_structure": "a calculated one from the Open Quantum Materials Database"}, "ground_state": {"method": "r²SCAN", "program": "dft", "energy_above_hull_meV_per_atom": 54, "magnetic_order": "none"}, "notes_on_the_results": {"notes": ["The free electrons' plasma energy is 1.78 eV (2.7 along b, 1.5 along c and 0.4 perpendicular to the bc plane). The plasmon is given for light polarised in the direction in which the crystal conducts best. That polarisation's ε₁ first rises through zero at 0.93 eV, but with an ε₂ of 4.6 that is too damped to count as a plasmon. With such a loss a zero counts only if its width is under a fifth of its energy, and this one's width is 0.24 eV, which depends on the assumed damping. The lowest zero that is sharp, or has little loss, is the plasmon at 14.03 eV.", "Up to 8 eV, the mean ε₂ of the transitions between bands has local peaks of 11 at 2.1 eV and 5.9 at 5.5 eV. For light polarised in the direction in which the crystal conducts best, the ε₂ of the transitions between bands is already over 1 at 0.3 eV, the lowest energy that is looked at, so no onset is given. A clear window, in which it stays under 1 just above the plasmon, is looked for only where the plasmon lies under 5 eV.", "At 633 nm, by axis, ε is 6.3 + 3.4i nearly perpendicular to the bc plane, 7.2 + 17i along b and 7.8 + 13i at 9° from c. Depending on the polarisation, the reflectance runs from 22 to 46%, a contrast of 23 points by the unrounded values.", "Between 0.5 and 5 eV, a small sphere of it in water absorbs with its most prominent peak at 3.24 eV, where its cross-section for each volume is 37 μm² per μm³ and ε is −0.17 + 3.7i for the polarisation that absorbs most. The sphere's plasmon needs ε₁ near −3.5 and a small ε₂.", "From 0.45 eV to 0.59 eV the crystal is hyperbolic: ε₁ is negative for one polarisation and positive for another, and in both larger in size than ε₂. The loss matters least at 0.49 eV, where ε is −22 + 15i along b and 7.3 + 5.3i along a. Its lower end is set by the positive ε₁, and just beyond it ε is 7.0 + 7.1i at 4° from a. Its upper end is set by the negative ε₁, and just beyond it ε is −10 + 11i along b."]}, "run_times": {"this_property": ["r²SCAN single point with independent-particle optics (12 atoms, 240 k-points, 120-point k-mesh for the optics, 181 bands, k·p interpolation between the k-points): 2.0 min on 16 vCPUs (Intel Xeon)."]}}